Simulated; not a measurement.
{"material": "amorphous La₆₁Si₂₀Hf₁₄Ta₅ oxide", "nominal_atomic_percent": {"Hf": 5.15, "La": 22.43, "O": 63.24, "Si": 7.35, "Ta": 1.84}, "how_its_cells_were_made": "The learned potential PET-MAD-S 1.6 cooled 6 melts of about 99 atoms (starting temperature 3600 to 3900 K) at 78 to 86 K/ps, with its pressure corrected to DFT's, to 45% of their starting temperature, and then to 300 K in a few ps. VASP, in r²SCAN+rVV10 without spin, then relaxed each glass's atoms and volume at 0 K. Springs kept the hot anions from pairing. So fast a quench leaves more disorder than a real glass has, and the composition may really crystallise or unmix.", "cell": "Number 1 of 6. One cell's values scatter about the glass's.", "atoms_in_the_cell": {"Hf": 5, "La": 22, "O": 62, "Si": 7, "Ta": 2}, "structure": {"method": "A learned potential's quench, last relaxed in r²SCAN+rVV10 by our DFT code.", "cubic_cell_side_angstrom": 11.37, "positions_angstrom": {"Hf": [[6.81, 6.67, 1.53], [10.82, 2.6, 2.13], [10.92, 4.36, 7.74], [1.56, 4.79, 10.95], [2.19, 8.29, 4.73]], "La": [[0.91, 4.36, 4.56], [8.14, 10.73, 7.31], [2.51, 6.46, 7.76], [6.35, 7.48, 5.53], [10.22, 7.34, 6.28], [7.87, 3.1, 7.37], [8.41, 4.93, 3.86], [4.79, 10.05, 2.92], [8.32, 9.26, 3.15], [3.79, 5.89, 3.08], [1.12, 10.19, 7.98], [10.55, 1.46, 10.28], [3.4, 7.8, 0.17], [7.1, 7.46, 9.13], [8.97, 4.61, 11.22], [4.97, 2.84, 4.67], [6.95, 2.19, 1.68], [2.84, 2.31, 8.48], [11.17, 6.97, 1.99], [5.03, 10.5, 9.61], [5.08, 4.62, 10.55], [2.75, 1.98, 1.33]], "O": [[5.22, 6.74, 7.56], [11.31, 0.61, 1.5], [6.31, 9.35, 4.45], [5.16, 8.33, 10.11], [3.14, 4.28, 4.5], [6.1, 4.63, 6.07], [6.38, 8.64, 1.75], [9.26, 2.43, 0.78], [8.67, 7.24, 4.65], [1.04, 8.5, 6.38], [9.69, 8.15, 10.29], [6.57, 4.83, 8.59], [8.14, 8.28, 7.18], [0.86, 9.78, 0.41], [9.45, 4.64, 6.29], [7.68, 1.24, 8.99], [6.17, 6.21, 3.47], [0.54, 0.12, 6.08], [1.94, 5.85, 1.3], [2.73, 9.68, 10.05], [4.02, 4.45, 7.91], [7.52, 4.56, 1.72], [5.09, 1.92, 9.26], [3.3, 9.95, 5.28], [7.72, 9.75, 9.73], [4.87, 6.13, 0.95], [6.21, 0.62, 11.2], [4.0, 1.77, 6.48], [0.48, 2.94, 6.43], [9.99, 6.17, 8.61], [5.71, 10.42, 7.25], [3.25, 11.19, 7.87], [10.15, 10.5, 9.03], [9.92, 2.12, 3.87], [7.23, 6.12, 10.95], [2.99, 6.1, 10.1], [8.96, 10.69, 5.07], [6.94, 3.11, 10.74], [1.21, 4.38, 8.94], [0.42, 1.33, 8.31], [4.7, 2.82, 2.19], [10.52, 4.62, 2.64], [11.16, 6.11, 10.94], [1.7, 0.71, 10.57], [1.3, 2.69, 2.9], [0.64, 5.69, 6.64], [9.65, 10.47, 0.22], [3.13, 8.29, 2.83], [0.78, 6.9, 4.05], [0.69, 7.81, 9.0], [8.81, 7.01, 1.9], [3.45, 7.03, 5.39], [7.16, 1.23, 6.02], [9.64, 1.5, 6.62], [3.07, 3.42, 10.87], [0.39, 3.24, 0.28], [7.73, 0.31, 2.97], [10.67, 9.41, 2.44], [3.29, 10.87, 0.94], [9.7, 3.4, 9.08], [7.35, 2.8, 4.01], [4.82, 0.49, 4.4]], "Si": [[11.27, 1.42, 6.73], [10.97, 10.44, 1.26], [5.43, 5.12, 7.46], [2.13, 10.66, 11.18], [9.27, 9.73, 10.16], [10.81, 7.09, 9.68], [6.51, 1.7, 10.03]], "Ta": [[8.44, 1.09, 4.55], [4.35, 11.26, 6.21]]}}, "density": {"method": "The volume that VASP's r²SCAN+rVV10 gave after the learned potential's quench.", "known_error": "It was 4% from the measured density (root mean square) in 45 oxide glasses and dense films.", "g_per_cm3": 6.21}, "thermal_conductivity": {"method": "Calculated by the harmonic theory of Allen and Feldman, in r²SCAN+rVV10 without spin, by our plane-wave PAW DFT code. That relaxed the cell's atoms again at its volume, to 0.003 eV/Å, and found its force constants by perturbation theory, at 500 eV and Γ. They were interpolated to 4×4×4 wavevectors, with the long-ranged forces of the Born charges. A mode's diffusivity sums its couplings to the others by the heat flux, and we gave that sum's delta function a Gaussian's standard deviation of 0.97 meV, which is four spacings of the lower half of the modes. The modes have Bose–Einstein statistics, and the structure is frozen at every temperature. Anharmonicity, the long free paths of sound waves, any electrons' heat and a film's interfaces are left out.", "known_error": "It usually reads low, and it failed its check on films. For about 55 bulk oxide glasses at room temperature, it gave a median 0.8 of the measured value, and 0.65 to 1.1 for eight in ten. About a quarter of those were measured as diffusivities, which we multiplied by our own heat capacities. For 19 oxide and nitride films the median was 0.8 too, but that range was 0.5 to 1.6, and it predicted the changes between one laboratory's films no better than assuming none. In–Zn and In–Ga–Zn oxides read 0.45 to 0.75, and no oxide of Hf or Zr could be checked. Other temperatures are nearly unchecked, and the cold values can be much lower still, as Si₃N₄'s was at 100 K.", "at_300_k_w_per_m_k": 0.656, "along_x_y_and_z_at_300_k_w_per_m_k": [0.643, 0.648, 0.676], "by_temperature_w_per_m_k": {"100 K": 0.37, "150 K": 0.486, "200 K": 0.565, "250 K": 0.619, "300 K": 0.656, "400 K": 0.701, "500 K": 0.725, "600 K": 0.74}}, "dielectric_response": {"method": "Perturbation theory in r²SCAN+rVV10 by our DFT code, on a shifted 2×2×2 mesh, with the ions' part from the harmonic modes at Γ. One soft mode can dominate that part in a cell.", "known_error": "These weren't themselves checked against measurements. In 356 oxide cells both constants were a median 2% above those of a method in VASP, whose static constant erred by about 25% against measured oxides. That one was 1.6 to 1.8 times too high for five of nine films with much La or Zr, and only 0.4 to 0.6 of the four highest measured constants, those of Nb₂O₅, SrTa₂O₆, LaLuO₃ and a bismuth borate.", "electronic_dielectric_constant": 3.87, "static_dielectric_constant": 20.0, "mean_born_charges_e": {"Hf": 4.87, "La": 4.11, "O": -2.38, "Si": 3.17, "Ta": 5.28}}, "run_times": ["r²SCAN+rVV10 relaxation, perturbation theory with a field and Allen–Feldman sums in our DFT code (98 atoms): 700 s on 16 vCPUs (AMD EPYC)."]}